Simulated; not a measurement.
{"formula": "RuAl", "space_group": "Pm-3m", "property": "the thermal expansion, the Grüneisen parameter, and the volume and bulk modulus when warm", "method": {"name": "quasi-harmonic phonons, starting from the crystal as relaxed in r²SCAN", "program": "The DFT code; the learned potential PET-OMAD; the learned potential PET-MAD; the learned potential PET-OMat", "settings": {"functional": "r2SCAN", "axes": false}, "run_in": "r²SCAN", "by_quantity": ["bulk modulus: r²SCAN, Reuss's bound at 300 K", "Grüneisen parameter, linear thermal expansion: r²SCAN, quasi-harmonic to first order, at 300 K", "heat capacity: r²SCAN, quasi-harmonic to first order, at constant pressure, with the electrons' part, if any, at 300 K", "mean linear thermal expansion: r²SCAN, quasi-harmonic to first order"], "in_general": "Phonons at a few wavevectors are calculated with the crystal pulled and pushed, after relaxing it in the chosen functional. Grüneisen's relation gives the expansion, at the volume of 0 K. Further anharmonicity and magnetic disorder are left out. For 50 simple crystals at 300 K, PBEsol and r²SCAN were typically 5–10% off measurement, and one time in ten a quarter off (Adachi, 2009; Corruccini and Gniewek, 1961; others). The DFT code gives the forces and stresses. Our own scripts take the compliance and the phonons by finite differences, and sum over the modes. Learned potentials, on structures that they relaxed, usually guide the choice of wavevectors and swelling.", "caveats": ["Learned potentials only chose its wavevectors and screened its stability.", "This first-order formula was chosen here over the full quasi-harmonic one because it matched measured expansions better, and this crystal may have been among those compared."]}, "values": {"mean_linear_thermal_expansion_at_300_K_by_r²SCAN_in_10⁻⁶/K": 7.9, "mean_linear_thermal_expansion_from_300_to_1000_K_by_r²SCAN_in_10⁻⁶/K": 8.7, "mean_Grüneisen_parameter_at_300_K_by_r²SCAN": 1.81, "thermal_pressure_coefficient_at_300_K_by_r²SCAN_in_MPa/K": 5.12, "Reuss_bulk_modulus_at_300_K_by_r²SCAN_in_GPa": "213.1 (and 220.2 at 0 K without vibrations)", "heat_capacity_at_constant_pressure_at_300_K_by_r²SCAN_in_J/(K·mol_of_atoms)": 23.0, "volume_at_300_K_with_vibrations_by_r²SCAN_in_Å³_per_atom": "13.38 (and 13.26 without them)", "mean_linear_thermal_expansion_at_300_K_in_the_full_quasi-harmonic_approximation_by_r²SCAN_in_10⁻⁶/K": 8.2, "share_of_the_positive_part_of_the_expansion_at_300_K_that_modes_with_a_negative_Grüneisen_parameter_cancel_by_r²SCAN_in_%": 0}, "structure": {"cell": {"a": 2.982}, "sites": [["Ru", "1a", 0, 0, 0], ["Al", "1b", 0.5, 0.5, 0.5]], "relaxed_in": "r²SCAN", "starting_structure": "a measured one from the Crystallography Open Database"}, "notes_on_the_results": {"notes": ["Thermal expansion, quasi-harmonic to first order, in the DFT code with r²SCAN. The phonons are frozen waves at 5 special wavevectors, in supercells of up to 8 atoms, with the crystal pulled and pushed by up to 0.8%. The wavevectors were chosen by the learned potentials PET-OMAD and PET-MAD, which give 8.3 and 9.3 × 10⁻⁶/K for the mean coefficient, on structures that the potentials relaxed and DFT didn't. In our tests such a set typically missed a denser one's mean coefficient by 1%, and one time in ten by 4%.", "At 300 K the mean linear coefficient is 7.9 × 10⁻⁶/K. The mean coefficient is 3.8 at 100 K, 6.8 at 200 K, 8.3 at 400 K, 8.6 at 500 K, 8.9 at 700 K, 9.1 at 1000 K and 9.3 at 1300 K, and averages 8.7 from 300 to 1000 K. The modes and the stiffness are kept as at 0 K, so a real crystal's coefficient usually rises further when hot.", "At 300 K the coefficient is the mean Grüneisen parameter, 1.81, times the heat capacity, 2.83 J/(K cm³), over three times the bulk modulus, 216.6 GPa by Reuss's bound, all at the volume that zero-point motion gives at 0 K. The first two multiply to the thermal pressure coefficient, by which the pressure rises at fixed volume: 5.12 MPa/K. The full quasi-harmonic approximation, which lets the crystal soften as it swells and here, as a simplification, takes each frequency as a straight line in the strain, gives 8.2 × 10⁻⁶/K, which is no surer.", "The lower half of the modes, at 153 cm⁻¹ on average and with 88% of their kinetic energy on Ru, have a Grüneisen parameter of 1.74, and add 4.0 × 10⁻⁶/K to the mean coefficient. For the upper half (323 cm⁻¹, 88% on Al) those are 1.92 and 3.8. In our test, a finer set of wavevectors typically moved such a parameter by under 0.1, but by up to 0.4, and a frequency by up to 6%. The electrons add 0.1 × 10⁻⁶/K to the mean coefficient. No mode at these wavevectors has a negative Grüneisen parameter.", "Zero-point motion changes the static crystal's volume by +0.46%, and warming to 300 K by a further +0.43%, which makes 13.38 Å³ per atom. That takes the bulk modulus from the static crystal's 220.2 GPa to 213.1. The heat capacity at 300 K is 22.7 J/(K·mol of atoms) at constant volume, and 23.0 at constant pressure. Of each, 0.5 is the electrons'.", "The calculated modes' frequencies follow, in cm⁻¹ at the volume of 0 K, with each one's Grüneisen parameter under an even pressure in brackets. At q = (1/4, 0, 0), which stands for 12.5% of the zone: 2 × 108 (1.56), 156 (1.91), 2 × 309 (1.87), 321 (1.97). At q = (1/4, 1/4, 0), which stands for 25.0% of the zone: 97 (1.45), 141 (1.64), 186 (1.93), 302 (1.85), 316 (1.80), 331 (2.09). At q = (1/2, 1/4, 0), which stands for 25.0% of the zone: 144 (1.70), 163 (1.72), 176 (1.66), 289 (1.83), 331 (1.99), 346 (2.01). At q = (1/2, 1/4, 1/4), which stands for 25.0% of the zone: 151 (1.38), 154 (1.88), 182 (2.11), 314 (1.73), 329 (2.05), 344 (2.01). At q = (1/2, 1/2, 1/4), which stands for 12.5% of the zone: 2 × 157 (1.98), 193 (1.86), 314 (1.78), 2 × 348 (1.93). Here q is in the reciprocal axes of the conventional cell.", "In DFT the crystal is stable at the wavevectors that were calculated, near the volume that zero-point motion gives it, and hasn't been tested elsewhere. The electrons are smeared by 0.25 eV, which can hide an instability that comes from states near the Fermi level. The crystal is stable throughout the zone in the learned potentials PET-OMAD, PET-MAD and PET-OMat, on structures that the potentials relaxed and DFT didn't. Left out are defects, melting and other changes of phase, and any anharmonicity beyond the modes' shift with strain."], "on_the_method": {"caveats": ["The wavevectors were chosen by the learned potentials PET-OMAD and PET-MAD, which give 8.3 and 9.3 × 10⁻⁶/K for the mean coefficient, on structures that the potentials relaxed and DFT didn't. In our tests such a set typically missed a denser one's mean coefficient by 1%, and one time in ten by 4%.", "For the upper half (323 cm⁻¹, 88% on Al) those are 1.92 and 3.8. In our test, a finer set of wavevectors typically moved such a parameter by under 0.1, but by up to 0.4, and a frequency by up to 6%."]}}, "run_times": {"this_calculation": ["The learned potential PET-OMAD, relaxation, and quasi-harmonic phonons in supercells (2-atom unit cell): 26 s on 4 vCPUs (Intel Xeon).", "The learned potential PET-MAD, relaxation, and quasi-harmonic phonons in supercells (2-atom unit cell): 34 s on 4 vCPUs (Intel Xeon).", "The learned potential PET-OMat, relaxation, and quasi-harmonic phonons in supercells (2-atom unit cell): 26 s on 4 vCPUs (Intel Xeon).", "r²SCAN single point, 16 runs: from 4 s (2 atoms, 8,788 k-points) to 36 s (8 atoms, 256 k-points) on 4 vCPUs, summing to 5.5 min.", "Together these used 28 vCPU-minutes."]}}